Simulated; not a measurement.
{"formula": "CsNbF6", "space_group": "R-3", "property": "quasiparticle band gap", "method": {"name": "G₀W₀ from r²SCAN, without phonons or spin–orbit coupling, but for the values that name the coupling", "program": "dft", "known_error": "We have no test on such halides, and in our tests on 47 oxides of early transition metals G₀W₀ from r²SCAN was 0.3 eV wider than the measured band gaps on average, and 1.2 above the edges of absorption."}, "notes": ["For the gap with spin–orbit coupling, each band edge is moved as the coupling moves it in r²SCAN.", "Excitons absorb light below this gap: in our calculations on halides by 0.1 eV in a network with a narrow gap, as in PbI₂, and by 0.5 to 2.3 eV where the gap is wide or the complexes are separate, as in NaCl, LiF and Cs₂TiBr₆.", "The DFT code gives the quasiparticle levels, and our own scripts extrapolate them in plane waves and k-points and interpolate them onto a denser mesh of k-points.", "Coordinates of k are in the reciprocal axes of the conventional cell."], "caution": "Some of these results are doubtful; see the notes after them.", "structure": {"cell": {"a": 7.869, "c": 8.106}, "sites": [["Cs", "3a", 0, 0, 0], ["Nb", "3b", 0, 0, 0.5], ["F", "18f", 0.0502, 0.2162, 0.6381]], "relaxed_in": "r²SCAN", "starting_structure": "a measured one from the Crystallography Open Database"}, "values": {"band_gap_eV": 10.01, "gap_type": "indirect, but nearly direct", "valence_top_at": "zone-boundary point k = (0.5, 0, 0.5)", "conduction_bottom_at": "zone-boundary point k = (0.5, 0.5, 0)", "least_direct_gap_eV": 10.03, "least_direct_gap_at": "zone-boundary point k = (0.5, 0.5, 0)", "numerical_error_eV": 0.08, "quasiparticle_weight_at_valence_top": 0.77, "quasiparticle_weight_at_conduction_bottom": 0.83, "gap_between_the_same_states_in_r²SCAN_eV": 6.21, "gap_between_the_same_states_with_bare_exchange_eV": 19.5, "band_gap_with_spin_orbit_eV": 9.98, "least_direct_gap_with_spin_orbit_eV": 10.0}, "ground_state": {"method": "r²SCAN", "program": "dft", "energy_above_hull_meV_per_atom": 0, "band_gap_eV": 6.21, "magnetic_order": "none"}, "notes_on_the_results": {"notes": ["Other k-points, in another valley or along a flat band, lie so near an edge in energy that whether the gap is direct is too close to tell. Taken at face value, the valence band is about as high at a point near k = (0.3, 0.14, 0.03) as at the zone-boundary point k = (0.5, 0, 0.5), and the conduction band is 0.02 eV higher at the zone-boundary point k = (0, 1, 0.5) than at the zone-boundary point k = (0.5, 0.5, 0).", "In r²SCAN the valence-band top is at a point near k = (0, 0.4, 0.09), where G₀W₀'s band is too near its own top to tell which is higher.", "On 54 k-points, with the screening and the empty bands cut off at 100 eV, G₀W₀'s gap is an unconverged 9.91 eV. Extrapolating the mesh, from 16 and 54 points, changes that by 0.00 eV. Extrapolating the basis, by runs with harder PAW files and cutoffs of up to 260 eV on a coarser mesh, and by a remainder that is fitted to higher cutoffs in small cells, changes it by +0.10 eV. An edge lies between the mesh's points, where the correction is interpolated. The numerical error is about ±0.08 eV, mostly from the basis.", "Leaving out phonons usually makes so wide a gap wider than the real one, but G₀W₀ itself can fall short here, and the two errors then partly cancel: against measured gaps with the phonons' narrowing removed, G₀W₀ from r²SCAN was 0.3 eV too narrow in MgO and 0.9 in LiF."]}, "run_times": {"this_property": ["G₀W₀@r²SCAN quasiparticle energies with their ground state, 6 runs (8 atoms): from 8 s (4 k-points, 361 bands, 100 eV screening cutoff) to 1.7 min (4 k-points, 1,412 bands, 260 eV screening cutoff) on 4 vCPUs (Intel Xeon), summing to 4.3 min.", "r²SCAN single point with band energies, 2 runs (8 atoms, 81 k-points): 5 s (bands at 11 k-points) and 5 s (bands at 1 k-point) on 4 vCPUs (Intel Xeon).", "r²SCAN+SOC single point with band energies (8 atoms, 81 k-points, with a search for the band edges over many further k-points): 6 s on 16 vCPUs (AMD EPYC).", "Together these used 20 vCPU-minutes."]}}